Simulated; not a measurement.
{"material": "amorphous SiO₂/largely crystalline HfO₂ with an oxide layer of 75% Ga and 25% Tl", "family": "dipole layers between amorphous silica and largely crystalline hafnia", "design": {"dopant": "Tl", "codopant": "Ga", "share": 75}, "added_cations_1e14_per_cm2": {"Ga": 5.44, "Tl": 1.81}, "method": "Learned potentials made this structure. NEP89 quenched the two films, and PET-MAD relaxed them, and then, with every mass set to 25 u, melted the middle of the stack at 5000 K, held it at 3200 K for 4.5 ps, cooled it to 1400 K in 9 ps and then to 100 K, and relaxed it. r²SCAN at 500 eV (PAW, Γ point, dipole correction) then relaxed it for up to 12 steps, towards 0.12 eV/Å. Atoms tagged 0 stayed where the potentials put them, and those tagged 2 moved as one body. The undoped stacks' and crystalline oxides' values were calculated beforehand in the DFT code, with the same PAW files. A threshold shift is the vacuum step of a blank, which is the same stack with a layer of HfO₂, less this stack's.", "check_against_measurements": "This method missed its check: for six elements, differences between mean shifts were 0.32 V off, where 0.25 was allowed and predicting no change gives 0.44. That supports a large change's direction, and not its size. The other quantities are unchecked. No measured shift was compared for Ga. No measured shift was compared for Tl.", "limits": "There is no silicon channel, gate metal or fixed charge, and the layer was put at the interface by hand. The potentials have no explicit long-range electrostatics. PET-MAD's energies favour large dipoles more than r²SCAN's do, so it probably exaggerates differences between layers. The slab's free faces can set its gap. The melt's height is fixed by an assumed volume for each oxide, which the added thickness mostly repeats.", "note": "This is one small glass. Its step scatters from glass to glass by 0.6 to 1.2 V, depending on the layer, so only the mean of many is a prediction. A state's shares are as the DFT code divides it among the atoms, and another division would give other shares.", "zero_of_the_shifts": "The blank only adds HfO₂ to HfO₂, which should shift nothing, yet its vacuum step lies 0.26 ± 0.05 V from that of the stack with no layer, for an unknown cause. So the zero of these shifts is unsure by about that much, and those from the blank were mostly more negative than the measured ones.", "threshold_shift_of_all_cells_V": {"mean": -0.435, "standard_error": 0.077, "cells": 125, "mean_from_the_stack_with_no_layer": -0.174}, "r2SCAN": {"vacuum_step_hafnia_less_silica_eV": -1.339, "slab_gap_eV": 4.107, "highest_filled_state_shares": {"O": 0.95, "Si": 0.0, "Hf": 0.04, "Ga": 0.0, "Tl": 0.0}, "lowest_empty_state_shares": {"O": 0.36, "Si": 0.01, "Hf": 0.09, "Ga": 0.06, "Tl": 0.48}, "threshold_shift_V": -0.075, "largest_force_left_eV_per_angstrom": 0.088, "dopants": {"Ga": {"effective_coordination_number": 4.32, "oxygen_bond_angstrom": 1.887, "share_of_its_oxygens_on_Si": 0.33, "share_of_its_oxygens_on_Hf": 0.71}, "Tl": {"effective_coordination_number": 3.57, "oxygen_bond_angstrom": 2.721, "share_of_its_oxygens_on_Si": 0.12, "share_of_its_oxygens_on_Hf": 1.0}}, "Si_O_Si_bridges": 44, "oxygens_on_one_Si": 9, "O_O_bonds": 0}, "structure_from_the_learned_potentials": {"cell_angstrom": [10.5, 10.5, 29.0], "elements": "O O O O O Si Si O Si Si Si O Si Si O O O Si O Si Si O O Si Si Si O O O O O Si O O O O O O O O Si O O O Si O O O O O O O O Si O O O Si Si O Si Si Si O Si O Si O O O O O Hf O O O Hf O Hf O O O O O O O Hf O O O Hf Hf O O O O Hf O O O O O O Hf Hf O Hf O Hf O O Hf O O Hf Hf O O Hf O Hf O Hf O Hf O Hf O O Hf O Hf O O Hf O O O O O O O Hf Hf Ga O Tl O O O Ga O Ga O O O Tl O Ga Ga O Ga", "tags": "101011000000111100101101001100010011001110100001010111001011010010110110211222221212112212212221212111111112222111222112211211122212121221211211111111111111111111", "positions_angstrom": [[9.362, 7.6, 10.208], [6.463, 9.793, 5.391], [4.96, 5.331, 12.127], [7.145, 3.904, 5.772], [7.709, 6.649, 12.118], [9.308, 0.911, 9.134], [5.062, 9.721, 6.229], [4.737, 3.018, 6.315], [2.286, 0.317, 6.309], [1.471, 7.931, 7.578], [6.609, 5.971, 8.664], [3.157, 4.156, 8.045], [2.319, 4.467, 14.225], [9.037, 6.323, 11.173], [1.215, 8.2, 9.165], [4.029, 3.842, 17.78], [5.326, 6.929, 8.29], [5.747, 4.28, 6.507], [0.856, 7.639, 14.253], [3.699, 2.698, 7.505], [0.08, 8.7, 10.195], [4.435, 2.862, 11.252], [3.79, 0.089, 5.673], [3.79, 4.336, 11.586], [8.681, 3.822, 6.34], [6.807, 9.943, 8.658], [9.95, 10.155, 9.931], [3.808, 0.285, 15.057], [4.597, 8.189, 6.119], [6.177, 4.528, 8.057], [0.676, 4.201, 8.684], [3.836, 1.772, 10.177], [8.748, 3.639, 7.96], [8.982, 10.395, 5.452], [10.197, 6.433, 12.333], [6.57, 5.974, 10.246], [1.889, 9.407, 7.02], [8.011, 6.479, 7.943], [9.679, 2.302, 9.909], [7.696, 0.789, 9.007], [2.164, 3.945, 9.306], [4.516, 2.015, 8.724], [4.959, 7.843, 11.244], [9.978, 0.842, 7.668], [9.97, 1.032, 6.052], [5.452, 10.163, 7.768], [8.366, 7.775, 5.629], [2.304, 2.401, 9.93], [2.732, 6.909, 7.325], [0.767, 8.755, 11.687], [0.962, 0.732, 5.444], [9.167, 8.736, 13.288], [4.04, 0.193, 10.619], [0.061, 7.947, 12.895], [9.45, 2.54, 5.693], [2.49, 1.681, 7.182], [2.642, 4.195, 12.694], [7.912, 9.303, 5.97], [5.054, 9.482, 11.191], [6.354, 9.539, 10.171], [9.066, 6.73, 6.684], [5.995, 6.599, 11.723], [4.341, 6.862, 6.98], [4.889, 5.607, 6.075], [4.595, 9.579, 14.36], [9.337, 5.275, 6.002], [9.685, 3.797, 9.267], [5.038, 9.853, 12.804], [0.046, 7.358, 7.014], [2.875, 4.942, 10.373], [9.192, 4.909, 10.367], [7.828, 9.237, 7.604], [9.682, 9.355, 22.069], [9.373, 5.845, 19.98], [3.169, 3.343, 15.008], [0.294, 0.605, 21.79], [7.013, 7.604, 23.16], [5.862, 2.355, 23.599], [4.422, 2.353, 22.08], [3.054, 9.346, 23.542], [9.331, 7.516, 18.026], [0.609, 5.855, 23.605], [6.69, 0.883, 17.523], [5.862, 5.858, 23.599], [4.29, 2.384, 19.982], [9.47, 9.414, 19.921], [7.014, 4.106, 23.165], [3.052, 5.85, 23.553], [3.59, 7.082, 17.489], [0.295, 4.103, 21.793], [9.679, 2.355, 22.072], [0.234, 5.872, 18.409], [3.016, 0.603, 21.594], [5.542, 4.103, 21.783], [3.053, 2.345, 23.558], [5.611, 5.692, 15.85], [9.68, 5.855, 22.068], [6.948, 2.312, 19.698], [0.61, 2.352, 23.609], [9.455, 0.662, 17.839], [7.085, 9.434, 19.149], [3.733, 8.214, 14.73], [0.732, 4.481, 14.547], [5.441, 2.291, 18.312], [0.35, 2.223, 18.418], [1.774, 2.411, 19.779], [0.057, 9.301, 18.13], [5.543, 7.601, 21.774], [4.425, 5.851, 22.079], [3.019, 7.591, 21.594], [8.301, 2.359, 23.537], [7.954, 7.555, 19.441], [3.807, 9.357, 19.884], [1.715, 5.718, 19.767], [1.762, 7.6, 23.179], [1.76, 4.1, 23.185], [8.27, 4.105, 21.58], [1.482, 1.748, 16.626], [5.413, 5.806, 17.873], [8.269, 0.609, 21.58], [7.01, 0.606, 23.163], [9.47, 2.302, 19.944], [6.756, 9.429, 17.037], [8.301, 9.356, 23.53], [2.855, 4.08, 19.535], [1.443, 4.069, 17.872], [8.127, 0.652, 19.44], [3.017, 4.093, 21.601], [0.611, 9.353, 23.606], [4.426, 9.351, 22.071], [1.2, 7.897, 18.896], [1.762, 0.601, 23.181], [3.823, 0.921, 17.882], [0.298, 7.606, 21.785], [8.032, 4.111, 19.424], [5.862, 9.355, 23.593], [8.302, 5.859, 23.532], [1.274, 0.22, 18.858], [8.272, 7.603, 21.578], [6.894, 5.822, 19.454], [9.498, 4.1, 18.045], [5.54, 0.605, 21.778], [7.741, 7.872, 14.334], [3.028, 7.521, 19.448], [0.007, 6.086, 14.995], [8.367, 9.083, 15.984], [7.373, 4.047, 15.299], [6.44, 7.553, 17.715], [4.272, 5.816, 19.785], [1.605, 9.293, 16.521], [2.339, 7.587, 15.982], [5.966, 7.135, 13.458], [4.642, 6.523, 14.566], [6.563, 3.984, 17.82], [0.892, 6.5, 16.565], [2.923, 5.913, 14.722], [9.679, 0.583, 15.002], [6.024, 9.241, 15.125], [2.591, 3.268, 16.665], [2.935, 0.618, 19.635], [8.688, 6.302, 14.994], [2.69, 0.307, 16.517]]}, "structure_after_r2SCAN": {"cell_angstrom": [10.5, 10.5, 29.0], "elements": "O O O O O Si Si O Si Si Si O Si Si O O O Si O Si Si O O Si Si Si O O O O O Si O O O O O O O O Si O O O Si O O O O O O O O Si O O O Si Si O Si Si Si O Si O Si O O O O O Hf O O O Hf O Hf O O O O O O O Hf O O O Hf Hf O O O O Hf O O O O O O Hf Hf O Hf O Hf O O Hf O O Hf Hf O O Hf O Hf O Hf O Hf O Hf O O Hf O Hf O O Hf O O O O O O O Hf Hf Ga O Tl O O O Ga O Ga O O O Tl O Ga Ga O Ga", "tags": "101011000000111100101101001100010011001110100001010111001011010010110110211222221212112212212221212111111112222111222112211211122212121221211211111111111111111111", "positions_angstrom": [[9.405, 7.586, 10.198], [6.463, 9.793, 5.391], [4.999, 5.279, 12.102], [7.145, 3.904, 5.772], [7.786, 6.612, 12.092], [9.326, 0.886, 9.143], [5.062, 9.721, 6.229], [4.737, 3.018, 6.315], [2.286, 0.317, 6.309], [1.471, 7.931, 7.578], [6.609, 5.971, 8.664], [3.157, 4.156, 8.045], [2.424, 4.307, 14.254], [9.098, 6.289, 11.139], [1.244, 8.203, 9.161], [4.305, 3.509, 17.754], [5.326, 6.929, 8.29], [5.747, 4.28, 6.507], [1.02, 7.45, 14.199], [3.699, 2.698, 7.505], [0.121, 8.683, 10.21], [4.47, 2.835, 11.235], [3.79, 0.089, 5.673], [3.817, 4.302, 11.576], [8.681, 3.822, 6.34], [6.807, 9.943, 8.658], [9.987, 10.143, 9.95], [4.027, 0.083, 15.121], [4.597, 8.189, 6.119], [6.177, 4.528, 8.057], [0.676, 4.201, 8.684], [3.855, 1.744, 10.182], [8.748, 3.639, 7.96], [8.982, 10.395, 5.452], [10.297, 6.328, 12.249], [6.598, 5.96, 10.242], [1.889, 9.407, 7.02], [8.011, 6.479, 7.943], [9.695, 2.283, 9.905], [7.711, 0.774, 9.028], [2.166, 3.928, 9.308], [4.516, 2.015, 8.724], [5.015, 7.803, 11.27], [9.978, 0.842, 7.668], [9.97, 1.032, 6.052], [5.452, 10.163, 7.768], [8.366, 7.775, 5.629], [2.321, 2.378, 9.927], [2.732, 6.909, 7.325], [0.845, 8.685, 11.683], [0.962, 0.732, 5.444], [9.309, 8.584, 13.312], [4.096, 0.174, 10.666], [0.192, 7.802, 12.874], [9.45, 2.54, 5.693], [2.49, 1.681, 7.182], [2.696, 4.131, 12.7], [7.912, 9.303, 5.97], [5.113, 9.44, 11.22], [6.378, 9.508, 10.164], [9.066, 6.73, 6.684], [6.047, 6.549, 11.735], [4.341, 6.862, 6.98], [4.889, 5.607, 6.075], [4.787, 9.382, 14.395], [9.337, 5.275, 6.002], [9.692, 3.773, 9.256], [5.171, 9.762, 12.84], [0.046, 7.358, 7.014], [2.874, 4.914, 10.385], [9.182, 4.878, 10.338], [7.828, 9.237, 7.604], [9.971, 9.039, 22.087], [9.658, 5.534, 19.993], [3.276, 3.132, 14.95], [0.584, 0.29, 21.807], [7.303, 7.289, 23.178], [6.151, 2.039, 23.617], [4.712, 2.037, 22.097], [3.343, 9.031, 23.559], [9.59, 7.216, 18.054], [0.899, 5.54, 23.623], [6.996, 0.594, 17.559], [6.152, 5.543, 23.617], [4.59, 2.101, 19.999], [9.753, 9.114, 19.942], [7.303, 3.79, 23.183], [3.342, 5.534, 23.571], [3.834, 6.786, 17.513], [0.585, 3.788, 21.81], [9.968, 2.04, 22.09], [0.522, 5.58, 18.44], [3.306, 0.288, 21.612], [5.832, 3.787, 21.801], [3.343, 2.03, 23.576], [5.838, 5.447, 15.844], [9.97, 5.54, 22.086], [7.238, 2.008, 19.721], [0.9, 2.037, 23.627], [9.763, 0.365, 17.855], [7.369, 9.139, 19.17], [3.94, 8.01, 14.776], [0.848, 4.33, 14.584], [5.744, 1.988, 18.335], [0.63, 1.935, 18.429], [2.074, 2.104, 19.769], [0.329, 8.993, 18.156], [5.833, 7.286, 21.792], [4.714, 5.536, 22.096], [3.309, 7.275, 21.611], [8.59, 2.043, 23.555], [8.222, 7.258, 19.46], [4.095, 9.032, 19.912], [1.998, 5.412, 19.806], [2.051, 7.285, 23.196], [2.05, 3.784, 23.203], [8.559, 3.789, 21.598], [1.784, 1.473, 16.673], [5.701, 5.51, 17.884], [8.559, 0.294, 21.598], [7.3, 0.29, 23.18], [9.765, 1.991, 19.966], [6.968, 9.15, 17.065], [8.59, 9.04, 23.548], [3.148, 3.778, 19.541], [1.737, 3.814, 17.886], [8.426, 0.35, 19.453], [3.307, 3.777, 21.619], [0.9, 9.037, 23.624], [4.716, 9.036, 22.089], [1.473, 7.592, 18.939], [2.052, 0.285, 23.198], [4.137, 0.563, 17.94], [0.587, 7.29, 21.802], [8.318, 3.807, 19.44], [6.152, 9.039, 23.61], [8.591, 5.543, 23.55], [1.569, -0.102, 18.888], [8.561, 7.287, 21.595], [7.18, 5.519, 19.463], [9.785, 3.784, 18.067], [5.83, 0.289, 21.795], [7.889, 7.679, 14.322], [3.296, 7.205, 19.481], [0.165, 5.959, 15.013], [8.561, 8.799, 16.013], [7.631, 3.802, 15.27], [6.686, 7.265, 17.755], [4.561, 5.497, 19.779], [1.857, 9.011, 16.561], [2.59, 7.315, 16.054], [6.067, 6.987, 13.465], [4.823, 6.297, 14.608], [6.844, 3.69, 17.834], [1.08, 6.296, 16.584], [3.097, 5.708, 14.812], [10.029, 0.273, 15.002], [6.231, 9.041, 15.13], [2.857, 3.009, 16.651], [3.221, 0.297, 19.662], [8.843, 6.106, 14.948], [2.948, 0.015, 16.6]]}, "run_times": ["melt and quench of 2 cells with the learned potential PET-MAD, 64 runs (162 atoms): 3,101 to 7,456 s each on 4 vCPUs (AMD EPYC, Intel Xeon).", "r²SCAN relaxation, 126 runs (162 atoms): 112 to 1,014 s each on 16 vCPUs (AMD EPYC, Intel Xeon).", "HSE06 single point, 4 runs (162 atoms): 435 to 557 s each on 16 vCPUs (AMD EPYC)."]}